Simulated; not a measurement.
{"formula": "C12H14Cl2N2", "space_group": "Pnnm", "property": "relaxed structure and formation energy", "method": {"name": "r²SCAN+rVV10", "program": "dft", "known_error": "On molecular and organic crystals with hydrogen in our tests, none with a Hubbard U, it put 14 formation energies 0.1 eV per atom below their measured enthalpies, and made volumes 5% too small, on average. Its competing phases and elements may have used any of our builds. Put on one zero, their energies agreed within 0.13 meV per atom in nine of ten, but about one magnetic run in fifty ended in another state."}, "notes": ["The hull is built from a list of measured and predicted phases of these elements, in the same method. Most of those were relaxed by a learned potential and then loosely by DFT, which in a few left the potential's cell as it was.", "The formation energy leaves out zero-point energy, which matters with so much hydrogen.", "The cohesive energy is relative to free atoms, and not to free molecules.", "An organic compound can lie far above the hull and still keep, since its bonds change only over high barriers.", "The groups are judged by their atoms' distances, and leave out bonds to metals.", "A label such as C1 counts that element's sites, in the structure's order.", "The formation energy is relative to graphite, H₂ molecules, N₂ molecules and Cl₂ molecules.", "In a crystal of molecules, the gap in r²SCAN+rVV10 was typically 35 to 45% narrower than by G₀W₀ in our tests."], "structure": {"cell": {"a": 6.34, "b": 13.113, "c": 7.105}, "sites": [["C", "4g", 0.0971, 0.0309, 0], ["C", "4g", 0.3309, 0.8028, 0], ["C", "8h", 0.1196, 0.6141, 0.3352], ["C", "8h", 0.1935, 0.0608, 0.1686], ["H", "4g", 0.3767, 0.7224, 0], ["H", "8h", 0.0323, 0.6351, 0.2094], ["H", "8h", 0.1287, 0.0412, 0.3045], ["H", "8h", 0.2569, 0.3211, 0.3725], ["N", "4g", 0.4727, 0.138, 0], ["Cl", "4g", 0.2711, 0.3698, 0]], "relaxed_in": "r²SCAN+rVV10", "before_relaxation": {"source": "a measured one from the Crystallography Open Database", "space_group": "Pnnm", "cell": {"a": 6.327, "b": 13.756, "c": 7.105}, "sites": [["C", "4g", 0.0976, 0.0301, 0], ["C", "4g", 0.3384, 0.8034, 0], ["C", "8h", 0.1237, 0.6122, 0.3371], ["C", "8h", 0.1921, 0.0589, 0.1662], ["H", "4g", 0.383, 0.7356, 0], ["H", "8h", 0.053, 0.6313, 0.232], ["H", "8h", 0.144, 0.0399, 0.28], ["H", "8h", 0.238, 0.3172, 0.384], ["N", "4g", 0.466, 0.1375, 0], ["Cl", "4g", 0.2663, 0.3663, 0]]}}, "values": {"formation_energy_eV_per_atom": -0.134, "energy_above_hull_meV_per_atom": 213, "cohesive_energy_eV_per_atom": 4.72, "band_gap_eV": 2.1, "gap_is_direct": true, "least_direct_gap_eV": 2.1, "density_g_per_cm3": 1.45, "volume_Å3_per_atom": 9.84, "magnetic_order": "none", "covalent_groups_of_non_metals_per_formula_unit": {"C12H14N2": 1}, "dimensions_of_bonding": 0, "is_polar": false, "nearest_neighbours_Å": {"C–H": 1.08, "C–N": 1.35, "C–C": 1.38, "H–Cl": 2.43}, "neighbours": {"C1": "3 C (2 at 1.40 and 1 at 1.47 Å)", "C2": "3 H at 1.09 Å and 1 N at 1.47 Å", "C3": "1 H at 1.09 Å, 1 N at 1.35 Å and 1 C at 1.38 Å (N–C–C 121°)", "C4": "1 H at 1.08 Å and 2 C at 1.38 and 1.40 Å (C–C–C 120°)", "H1, H2, H3 and H4": "1 C at 1.08 to 1.09 Å", "N": "3 C (2 at 1.35 and 1 at 1.47 Å)", "Cl": "2 H at 2.43 Å (75° apart)"}, "lowest_mixture_of_other_formulas": [{"formula": "NH4Cl", "space_group": "P-43m", "share_of_atoms": 0.4, "formation_energy_eV_per_atom": -0.706, "structure_is_from": "the Materials Project"}, {"formula": "C", "share_of_atoms": 0.35}, {"formula": "CH4", "space_group": "I-43m", "share_of_atoms": 0.25, "formation_energy_eV_per_atom": -0.258, "structure_is_from": "the Materials Project"}], "energy_above_that_mixture_meV_per_atom": 213}, "measured": ["Measured at 150 K: a = 6.327 Å, b = 13.756 Å and c = 7.105 Å (Crystal Growth & Design, 2023; COD 4519448). The relaxed volume is 4.5% smaller. In the measured cell, the relaxed fractional coordinates put every atom but H within 0.06 Å of its measured place, and every H within 0.22 Å. A measured place of H is often rough, above all where it was found with X-rays, which hardly see H and put it too near the atom that it is bonded to."], "notes_on_the_results": {"notes": ["DFT reaches this structure both by itself and after a learned potential has taken the relaxation's first steps. No distortion of lower symmetry was looked for, except any that an order of spins or orbitals brings, so the crystal may be unstable against one.", "The strongest bonds, judged by their lengths, form separate C₁₂H₁₄N₂ groups and single Cl atoms, and the shortest contact between those is H–Cl at 2.43 Å. Between atoms other than H it is N–Cl at 3.30 Å.", "Another structure of this formula, a measured one (COD 1556810) in space group P-1, made of separate Cl and C₁₂H₁₄N₂ groups whose atoms are bonded differently, lies 62 meV per atom below the crystal. That structure has a formation energy of −0.196 eV per atom and 9.6 Å³ per atom, and is listed with 60 atoms in its primitive cell. On its own mesh of k-points, that structure's gap is 3.2 eV in r²SCAN+rVV10.", "No moments survive from a start with parallel spins.", "The band gap is direct, at a point near k = (0.42, 0, 0). Here k is in the reciprocal axes of the conventional cell."]}, "run_times": {"relaxation_and_ground_state": ["The learned potential PET-MAD, first guess at the structure, which DFT may not use (60 atoms): 21 s on 4 vCPUs (Intel Xeon).", "r²SCAN+rVV10 single point, 2 runs (60 atoms, 18 k-points, spin-polarised): 12 s each on 16 vCPUs (Intel Xeon).", "r²SCAN+rVV10 relaxation, 5 runs (60 atoms): from 6 s (12 k-points, 7 steps) to 20 s (18 k-points, 12 steps) on 16 vCPUs, summing to 61 s.", "r²SCAN+rVV10 single point with band energies, 3 runs (60 atoms, 18 k-points): from 14 s (bands at 7 k-points) to 42 s (bands at 48 k-points) on 16 vCPUs (Intel Xeon), summing to 81 s.", "Together these used 46 vCPU-minutes."]}}